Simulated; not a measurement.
{"formula": "SrZnBi2", "space_group": "I4/mmm", "property": "surface energy and work function", "of": {"face": "(0 0 1)", "termination": "half a plane of Bi, with Sr at 2.70 Å beneath it as cut"}, "method": {"name": "r²SCAN+rVV10 on a slab", "program": "dft", "known_error": "In our r²SCAN tests, work functions were 0.2 eV too low on average and up to 0.7 (37 faces of 16 crystals), and five elements' mean surface energies within 21% of measurement; compounds' are untested."}, "notes": ["The surface stress is rough: in our test on one face of a metal, it went from 0.8 to 1.9 N/m with the mesh and the thickness.", "The cut leaves half of one plane on each side, and a face that ends in a whole plane can have very different values.", "The cut breaks 19.4 Sr–Bi (3.53 Å) and 9.7 Bi–Bi (3.21 Å) bonds per nm², for the two new faces together.", "The slab is bare and stoichiometric. A learned potential (PET-OMat) chose its cut and starting positions, from which r²SCAN+rVV10 relaxed it, with its middle held. A reconstruction may have been missed, and no other thickness was tried.", "The values leave out spin–orbit coupling."], "values": {"surface_energy_J_per_m2": 0.83, "work_function_eV": 4.48, "tensile_surface_stress_averaged_over_directions_N_per_m": -0.3, "outer_atoms_move_out_from_slab_middle_A": {"Bi": {"least": -0.16, "greatest": 0.04}}}, "structure": {"cell": {"a": 4.539, "c": 22.73}, "sites": [["Sr", "4e", 0, 0, 0.1188], ["Zn", "4d", 0, 0.5, 0.25], ["Bi", "4c", 0, 0.5, 0], ["Bi", "4e", 0, 0, 0.3258]], "relaxed_in": "r²SCAN+rVV10", "starting_structure": "a calculated one from the Materials Project", "slab": {"atoms": 32, "thickness_A": 22.7, "surface_cell": {"a": 4.54, "b": 9.08, "gamma": 90.0}}}, "ground_state": {"method": "r²SCAN+rVV10", "program": "dft", "energy_above_hull_meV_per_atom": 18, "magnetic_order": "none"}, "notes_on_the_results": {"notes": ["Another cut of this face gives 0.91 J/m², as the mean of its two sides.", "Another cut of this face gives 0.77 J/m², as the mean of its two sides.", "The remaining notes are on the crystal's structure and ground state.", "Spin–orbit coupling takes the ground state's density of states at the Fermi level from 0.16 to 0.19 per eV per atom."]}, "run_times": {"this_property": ["The learned potential PET-OMat, first guess at the structure, which DFT may not use (8 atoms): 8 s on 4 vCPUs (Intel Xeon).", "The learned potential PET-OMat, screening and relaxations of candidate slabs, 4 runs (at most 112 atoms): from 32 s (1 face) to 5.8 min (13 faces) on 16 vCPUs, summing to 8.9 min.", "r²SCAN+rVV10 relaxation in a fixed cell, 8 runs (cell with vacuum): from 16 s (16 atoms, 64 k-points, 5 steps) to 2.8 min (48 atoms, 16 k-points, 7 steps) on 16 vCPUs (AMD EPYC), summing to 13 min.", "r²SCAN+rVV10 single point, 15 runs: from 18 s (16 atoms, 144 k-points, cell with vacuum) to 2.0 min (48 atoms, 36 k-points, cell with vacuum) on 16 vCPUs (AMD EPYC), summing to 16 min.", "Together these used 10 vCPU-hours.", "These runs were for 8 cuts of its faces together."]}}